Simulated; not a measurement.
{"formula": "Rb4Mg3H10", "space_group": "Cmce", "property": "surface energy and band edges", "of": {"face": "(1 1 0)", "terminations": ["H, with Mg at 0.14 Å beneath it as cut", "Rb, with MgH2 at 0.47 Å beneath it as cut"]}, "method": {"name": "r²SCAN on a slab, with HSE06 for the band edges that are marked so", "program": "dft", "known_error": "In our tests on ten faces, ionisation energies were on average 0.4 eV off in HSE06 and 0.8 in r²SCAN, and up to 1.1 and 1.7 too low (MgO), and seven faces' affinities 0.3 and 0.4 eV off on average, and up to 0.9 and 1.2; the surface energy is untested."}, "notes": ["The band edges are the crystal's own, and leave out the face's states in the gap, which either side may hold.", "The cut breaks 21.4 Rb–H (2.90 to 3.18 Å) and 6.8 Mg–H (1.96 to 2.11 Å) bonds per nm², for the two new faces together.", "The slab's two sides differ, so its energy and stress are their means, and any pair of numbers is in the order of the terminations.", "The slab is bare and stoichiometric. A learned potential (PET-OMat) chose its cut and starting positions, from which r²SCAN relaxed it, with its middle held. A reconstruction may have been missed.", "The remaining notes are on the crystal's structure and ground state.", "The gap in r²SCAN is typically 20 to 30% too narrow, by our tests."], "caution": "Some of these results are doubtful; see the notes after them.", "structure": {"cell": {"a": 6.004, "b": 14.091, "c": 13.393}, "sites": [["Rb", "8f", 0, 0.04, 0.3611], ["Rb", "8f", 0, 0.243, 0.1042], ["Mg", "4a", 0, 0, 0], ["Mg", "8f", 0, 0.1239, 0.844], ["H", "8e", 0.25, 0.3856, 0.25], ["H", "8f", 0, 0.0252, 0.1447], ["H", "8f", 0, 0.2426, 0.3554], ["H", "16g", 0.2135, 0.0988, 0.9616]], "relaxed_in": "r²SCAN", "starting_structure": "a calculated one from the Materials Project", "slab": {"atoms": 102, "thickness_A": 16.6, "surface_cell": {"a": 7.66, "b": 13.39, "gamma": 90.0}}}, "values": {"mean_surface_energy_J_per_m2": 0.35, "ionisation_energy_eV": [4.55, 4.58], "electron_affinity_eV": [0.57, 0.61], "ionisation_energy_hse06_eV": [4.92, 4.96], "electron_affinity_hse06_eV": [0.46, 0.5], "empty_surface_states_below_conduction_bottom_eV": 0.26, "mean_tensile_surface_stress_averaged_over_directions_N_per_m": 0.2, "outer_atoms_move_out_from_slab_middle_A": [{"H": 0.47}, {"Rb": 0.01}]}, "ground_state": {"method": "r²SCAN", "program": "dft", "energy_above_hull_meV_per_atom": 0, "magnetic_order": "none"}, "notes_on_the_results": {"notes": ["Relaxing forms new Mg–H bonds of 1.89 Å in place of severed ones.", "It moves H atoms by up to 2.8 Å, so the values are of a face that has rearranged, and may no longer end as it was cut.", "The lowest of the face's empty states lies only 0.83 eV under the lower of the two vacuum levels. If it's on that side, it may reach well outside the face."]}, "run_times": {"this_property": ["The learned potential PET-OMat, first guess at the structure, which DFT may not use (34 atoms): 12 s on 4 vCPUs (AMD EPYC).", "The learned potential PET-OMat, screening and relaxations of candidate slabs, 4 runs: from 97 s (at most 128 atoms, 1 face) to 7.1 min (at most 128 atoms, 11 faces) on 16 vCPUs (AMD EPYC), summing to 17 min.", "r²SCAN relaxation in a fixed cell, 6 runs (cell with vacuum): from 14 s (34 atoms, 9 k-points, 4 steps) to 61 s (102 atoms, 6 k-points, 5 steps) on 16 vCPUs (AMD EPYC), summing to 3.7 min.", "r²SCAN single point, 8 runs (cell with vacuum): from 12 s (34 atoms, 12 k-points) to 57 s (102 atoms, 6 k-points) on 16 vCPUs (AMD EPYC), summing to 3.9 min.", "r²SCAN single point, 5 runs: from 19 s (34 atoms, 30 k-points) to 31 s (68 atoms, 2 k-points, cell with vacuum) on 4 vCPUs (AMD EPYC), summing to 1.9 min.", "r²SCAN single point with band energies, 3 runs (cell with vacuum): from 55 s (102 atoms, 8 k-points, bands at 14 k-points) to 85 s (102 atoms, 6 k-points, bands at 17 k-points) on 16 vCPUs (AMD EPYC), summing to 3.4 min.", "r²SCAN single point with band energies, 2 runs (34 atoms, bands at 1 k-point): 14 s (12 k-points) and 20 s (24 k-points) on 4 vCPUs (AMD EPYC).", "HSE06 single point with band energies (34 atoms, 12 k-points, bands at 4 k-points): 26 s on 16 vCPUs (AMD EPYC).", "HSE06 single point, 3 runs (cell with vacuum): from 16 s (34 atoms, 4 k-points) to 44 s (68 atoms, 2 k-points) on 16 vCPUs (AMD EPYC), summing to 93 s.", "Together these used 8.1 vCPU-hours.", "These runs were for 3 cuts of its faces together."]}}